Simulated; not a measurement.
{"series": "Loss of Br from BiBrₙ as a radical, in the gas", "what_changes": "the number of ligands, n", "about": "These values are gathered from the members' own records, and the series may have further members that aren't given here. A pair of members is compared in the methods that have both. The methods disagree on it if two put it in opposite orders, each by more than any stated margin, and it's otherwise too close to tell if one is within that margin. Signs are counted likewise. A percentage is null where the mean size is within the margin. Agreement between methods doesn't show that they're right.", "quantities": [{"quantity": "the reaction's enthalpy at 298 K, in kJ/mol", "methods_and_checks": ["Single points, in Gaussian bases, on PBE0-D3(BJ) structures, with shared vibrational and spin–orbit terms. CCSD(T) is in a triple-zeta basis, with MP2's correction to quadruple zeta. A member may never have been made. The check that follows covers only the members that are marked as within it. On 36 measured main-group bond enthalpies (nearly all to H, halogens or alkyls, and none of them to Ga or In), ωB97M-V is off by a mean of 10 kJ/mol (3.1%), and passes the marks that were set beforehand."], "members": [{"member": "BiBr3", "ωB97M-V": 230.9, "PBE0-D3(BJ)": 248.0, "r²SCAN-D4": 251.3, "ωB97M(2)": 244.1, "CCSD(T)": 241.2}, {"member": "BiBr2", "note": "BiBr has a degenerate ground state, whose spin–orbit lowering (about 33 kJ/mol to first order) is treated only roughly, and may be missed in part or wholly. Every method shares that error.", "ωB97M-V": 201.6, "PBE0-D3(BJ)": 216.6, "r²SCAN-D4": 218.6, "ωB97M(2)": 210.0, "CCSD(T)": 204.1}, {"member": "BiBr", "note": "BiBr has a degenerate ground state, whose spin–orbit lowering (about 33 kJ/mol to first order) is treated only roughly, and may be missed in part or wholly. Every method shares that error.", "ωB97M-V": 244.4, "PBE0-D3(BJ)": 257.6, "r²SCAN-D4": 259.1, "ωB97M(2)": 247.7, "CCSD(T)": 239.4}], "agreement": {"margin": 4.0, "all methods": {"on_each_member's_sign": {"agree": 3, "disagree": 0}, "on_each_pair's_order": {"agree": 2, "disagree": 0, "too_close_to_tell": 1}}, "PBE0-D3(BJ) against ωB97M-V": {"on_each_member's_sign": {"agree": 3, "disagree": 0}, "on_each_pair's_order": {"agree": 3, "disagree": 0}, "mean_difference": 15.1, "mean_absolute_difference_as_percent_of_the_mean_size": 6.7, "mean_absolute_difference_in_changes_between_members_as_percent_of_their_mean_size": 9.1}, "r²SCAN-D4 against ωB97M-V": {"on_each_member's_sign": {"agree": 3, "disagree": 0}, "on_each_pair's_order": {"agree": 3, "disagree": 0}, "mean_difference": 17.4, "mean_absolute_difference_as_percent_of_the_mean_size": 7.7, "mean_absolute_difference_in_changes_between_members_as_percent_of_their_mean_size": 13.3}, "ωB97M(2) against ωB97M-V": {"on_each_member's_sign": {"agree": 3, "disagree": 0}, "on_each_pair's_order": {"agree": 2, "disagree": 0, "too_close_to_tell": 1}, "mean_difference": 8.3, "mean_absolute_difference_as_percent_of_the_mean_size": 3.7, "mean_absolute_difference_in_changes_between_members_as_percent_of_their_mean_size": 23.1}, "CCSD(T) against ωB97M-V": {"on_each_member's_sign": {"agree": 3, "disagree": 0}, "on_each_pair's_order": {"agree": 2, "disagree": 0, "too_close_to_tell": 1}, "mean_difference": 2.6, "mean_absolute_difference_as_percent_of_the_mean_size": 2.6, "mean_absolute_difference_in_changes_between_members_as_percent_of_their_mean_size": 35.7}}}, {"quantity": "the length of the bond that breaks, in Å", "methods_and_checks": ["Relaxed in PBE0-D3(BJ), in the DFT code. On 33 measured gas-phase bond lengths, PBE0-D3(BJ) is off by a mean of 0.009 Å (0.5%), and passes the marks that were set beforehand."], "members": [{"member": "BiBr3", "PBE0-D3(BJ)": 2.577}, {"member": "BiBr2", "PBE0-D3(BJ)": 2.575}, {"member": "BiBr", "PBE0-D3(BJ)": 2.574}]}]}